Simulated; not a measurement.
{"material": "amorphous SiO₂/largely crystalline HfO₂ with an oxide layer of 75% Ba and 25% Ga", "family": "dipole layers between amorphous silica and largely crystalline hafnia", "design": {"dopant": "Ba", "codopant": "Ga", "share": 25}, "added_cations_1e14_per_cm2": {"Ba": 5.44, "Ga": 1.81}, "method": "Learned potentials made this structure. NEP89 quenched the two films, and PET-MAD relaxed them, and then, with every mass set to 25 u, melted the middle of the stack at 5000 K, held it at 3200 K for 4.5 ps, cooled it to 1400 K in 9 ps and then to 100 K, and relaxed it. r²SCAN at 500 eV (PAW, Γ point, dipole correction) then relaxed it for up to 12 steps, towards 0.12 eV/Å. Atoms tagged 0 stayed where the potentials put them, and those tagged 2 moved as one body. The undoped stacks' and crystalline oxides' values were calculated beforehand in the DFT code, with the same PAW files. A threshold shift is the vacuum step of a blank, which is the same stack with a layer of HfO₂, less this stack's.", "check_against_measurements": "This method missed its check: for six elements, differences between mean shifts were 0.32 V off, where 0.25 was allowed and predicting no change gives 0.44. That supports a large change's direction, and not its size. The other quantities are unchecked. No measured shift was compared for Ba. No measured shift was compared for Ga.", "limits": "There is no silicon channel, gate metal or fixed charge, and the layer was put at the interface by hand. The potentials have no explicit long-range electrostatics. PET-MAD's energies favour large dipoles more than r²SCAN's do, so it probably exaggerates differences between layers. The slab's free faces can set its gap. The melt's height is fixed by an assumed volume for each oxide, which the added thickness mostly repeats.", "note": "This is one small glass. Its step scatters from glass to glass by 0.6 to 1.2 V, depending on the layer, so only the mean of many is a prediction. A state's shares are as the DFT code divides it among the atoms, and another division would give other shares.", "zero_of_the_shifts": "The blank only adds HfO₂ to HfO₂, which should shift nothing, yet its vacuum step lies 0.26 ± 0.05 V from that of the stack with no layer, for an unknown cause. So the zero of these shifts is unsure by about that much, and those from the blank were mostly more negative than the measured ones.", "threshold_shift_of_all_cells_V": {"mean": -0.986, "standard_error": 0.088, "cells": 128, "mean_from_the_stack_with_no_layer": -0.721}, "r2SCAN": {"vacuum_step_hafnia_less_silica_eV": -0.644, "slab_gap_eV": 4.263, "highest_filled_state_shares": {"Si": 0.03, "O": 0.94, "Hf": 0.0, "Ba": 0.02, "Ga": 0.01}, "lowest_empty_state_shares": {"Si": 0.04, "O": 0.56, "Hf": 0.2, "Ba": 0.17, "Ga": 0.03}, "threshold_shift_V": -1.331, "largest_force_left_eV_per_angstrom": 0.068, "dopants": {"Ba": {"effective_coordination_number": 6.13, "oxygen_bond_angstrom": 2.737, "share_of_its_oxygens_on_Si": 0.59, "share_of_its_oxygens_on_Hf": 0.45}, "Ga": {"effective_coordination_number": 3.84, "oxygen_bond_angstrom": 1.85, "share_of_its_oxygens_on_Si": 0.5, "share_of_its_oxygens_on_Hf": 0.38}}, "Si_O_Si_bridges": 42, "oxygens_on_one_Si": 12, "O_O_bonds": 0}, "structure_from_the_learned_potentials": {"cell_angstrom": [10.5, 10.5, 29.0], "elements": "Si Si O O O Si O Si Si O O Si O O Si O O O O O O Si O O Si Si Si Si O O O Si O O O O Si O Si O O O O O Si O O O Si O O Si O Si O O Si O O O Si O Si O O O O O Si O Si O O O O Hf O Hf O Hf O O Hf O Hf Hf O O Hf O O O Hf O Hf O Hf O O O Hf O Hf O Hf Hf O Hf O O O O O O O O O O O O Hf O O O O Hf Hf O O Hf O O O Hf Hf Hf O Hf O O Hf O O O O O O O Ba O Ba O Ga Ba Ga Ba Ba O O O Ba", "tags": "01101100010001111011011010111101100111011111110010010011101000001100010021211111222212222112121221111122111221211121212122121212122221222111221111111111111111111", "positions_angstrom": [[5.265, 9.789, 6.072], [7.553, 5.778, 9.145], [1.863, 0.993, 12.432], [4.364, 3.748, 6.477], [8.648, 5.246, 10.225], [1.797, 5.65, 12.13], [2.082, 4.79, 7.128], [4.171, 7.804, 8.086], [0.012, 1.104, 6.799], [3.153, 9.337, 11.751], [4.382, 6.175, 7.805], [0.307, 8.926, 5.808], [2.952, 1.602, 7.282], [8.472, 1.357, 12.343], [9.623, 9.486, 10.691], [8.405, 4.175, 12.864], [7.259, 6.65, 12.586], [5.263, 8.869, 7.45], [9.779, 2.825, 10.607], [8.947, 0.332, 10.055], [6.665, 4.502, 8.598], [3.54, 7.874, 11.108], [1.803, 2.935, 9.01], [0.81, 10.486, 5.911], [8.597, 1.733, 10.761], [8.231, 9.89, 6.044], [8.652, 10.476, 13.328], [6.428, 7.459, 11.45], [3.151, 4.735, 12.231], [5.173, 6.33, 16.109], [0.596, 0.721, 8.297], [7.306, 5.193, 13.351], [1.225, 6.02, 13.56], [3.448, 6.298, 5.436], [4.139, 8.991, 5.146], [6.712, 8.982, 11.239], [2.045, 10.458, 11.229], [7.214, 2.318, 10.18], [2.056, 1.378, 8.615], [2.246, 6.952, 11.248], [9.323, 8.269, 9.655], [0.738, 9.684, 10.736], [6.526, 6.681, 9.998], [5.109, 3.623, 10.819], [10.01, 4.397, 10.187], [5.732, 4.634, 13.198], [1.498, 8.148, 5.016], [10.365, 4.466, 8.604], [3.861, 6.123, 17.023], [6.758, 9.815, 5.386], [2.825, 8.132, 7.227], [6.062, 3.285, 9.532], [8.307, 6.558, 7.897], [2.994, 7.885, 5.619], [3.971, 8.157, 9.608], [2.733, 0.618, 9.878], [4.537, 3.896, 12.375], [8.932, 0.849, 6.436], [9.234, 9.347, 12.273], [9.318, 9.075, 5.118], [3.603, 5.219, 6.697], [0.397, 2.699, 6.689], [4.455, 2.186, 7.084], [5.073, 0.924, 6.247], [4.156, 2.526, 13.148], [0.668, 4.864, 11.217], [5.297, 2.321, 8.483], [10.45, 8.149, 7.226], [1.056, 3.74, 7.797], [4.799, 7.312, 11.953], [9.045, 8.014, 8.055], [8.076, 9.159, 7.477], [2.045, 5.714, 23.924], [1.638, 9.169, 16.325], [9.04, 5.713, 23.92], [8.937, 8.694, 18.524], [0.212, 7.571, 18.246], [3.667, 5.971, 19.956], [5.468, 7.12, 20.092], [7.306, 0.815, 19.869], [9.033, 2.904, 23.98], [2.039, 0.463, 23.93], [0.291, 1.755, 23.558], [0.295, 0.501, 21.974], [9.027, 3.347, 18.49], [9.047, 9.592, 22.46], [9.045, 0.464, 23.932], [0.29, 3.228, 22.172], [3.792, 7.003, 23.556], [5.564, 1.874, 20.156], [9.029, 7.11, 20.024], [5.542, 8.153, 23.983], [7.31, 6.026, 19.819], [5.538, 0.463, 23.916], [1.988, 8.768, 18.424], [7.3, 0.496, 21.974], [2.043, 4.341, 22.453], [8.942, 4.574, 20.263], [2.052, 4.735, 20.312], [5.73, 3.455, 16.467], [5.566, 3.313, 18.581], [4.074, 4.945, 18.165], [9.038, 4.338, 22.454], [7.278, 5.75, 21.974], [0.279, 6.007, 19.75], [3.762, 0.868, 19.785], [1.676, 1.596, 15.276], [5.535, 4.343, 22.457], [2.045, 2.905, 23.981], [10.471, 4.787, 18.153], [2.042, 8.155, 23.982], [1.989, 1.918, 19.717], [0.444, 10.211, 18.327], [4.111, 2.048, 18.132], [7.297, 8.474, 22.171], [9.278, 9.262, 16.594], [5.538, 5.711, 23.935], [9.184, 1.936, 19.95], [3.78, 0.494, 21.969], [10.083, 2.047, 17.245], [5.543, 9.585, 22.453], [5.535, 2.903, 23.981], [2.072, 7.204, 19.83], [3.793, 8.47, 22.163], [5.577, 9.852, 20.372], [3.787, 1.754, 23.55], [0.204, 0.198, 16.247], [3.789, 3.218, 22.155], [5.572, 4.589, 20.264], [7.292, 7.003, 23.558], [0.295, 8.474, 22.161], [0.297, 5.751, 21.969], [7.285, 3.223, 22.162], [0.397, 0.832, 19.961], [0.295, 7.007, 23.552], [2.044, 9.591, 22.455], [3.796, 5.747, 21.972], [5.538, 8.649, 18.791], [3.838, 7.461, 18.005], [2.033, 9.865, 20.286], [7.288, 1.757, 23.552], [9.047, 8.153, 23.984], [7.069, 10.027, 18.303], [7.361, 4.821, 18.077], [7.284, 2.215, 18.308], [9.798, 0.415, 14.395], [7.671, 5.518, 14.951], [2.479, 5.995, 16.266], [3.456, 8.102, 14.539], [7.221, 10.292, 13.972], [2.026, 3.31, 17.296], [4.182, 10.5, 14.365], [2.952, 1.264, 13.992], [6.135, 0.917, 16.01], [6.533, 5.054, 16.266], [10.455, 2.951, 13.429], [5.582, 0.454, 12.014], [3.855, 9.878, 18.378], [8.992, 9.878, 20.231], [7.24, 7.522, 18.295], [10.385, 6.865, 15.687]]}, "structure_after_r2SCAN": {"cell_angstrom": [10.5, 10.5, 29.0], "elements": "Si Si O O O Si O Si Si O O Si O O Si O O O O O O Si O O Si Si Si Si O O O Si O O O O Si O Si O O O O O Si O O O Si O O Si O Si O O Si O O O Si O Si O O O O O Si O Si O O O O Hf O Hf O Hf O O Hf O Hf Hf O O Hf O O O Hf O Hf O Hf O O O Hf O Hf O Hf Hf O Hf O O O O O O O O O O O O Hf O O O O Hf Hf O O Hf O O O Hf Hf Hf O Hf O O Hf O O O O O O O Ba O Ba O Ga Ba Ga Ba Ba O O O Ba", "tags": "01101100010001111011011010111101100111011111110010010011101000001100010021211111222212222112121221111122111221211121212122121212122221222111221111111111111111111", "positions_angstrom": [[5.265, 9.789, 6.072], [7.536, 5.789, 9.128], [1.841, 1.035, 12.365], [4.364, 3.748, 6.477], [8.632, 5.27, 10.207], [1.769, 5.658, 12.078], [2.082, 4.79, 7.128], [4.171, 7.804, 8.086], [0.012, 1.104, 6.799], [3.128, 9.348, 11.74], [4.382, 6.175, 7.805], [0.307, 8.926, 5.808], [2.952, 1.602, 7.282], [8.386, 1.37, 12.27], [9.615, 9.5, 10.658], [8.348, 4.192, 12.75], [7.28, 6.699, 12.462], [5.263, 8.869, 7.45], [9.757, 2.832, 10.576], [8.963, 0.346, 10.001], [6.665, 4.502, 8.598], [3.521, 7.892, 11.087], [1.807, 2.934, 9.007], [0.81, 10.486, 5.911], [8.577, 1.738, 10.706], [8.231, 9.89, 6.044], [8.591, 10.508, 13.25], [6.408, 7.511, 11.368], [3.131, 4.764, 12.18], [5.097, 6.447, 15.867], [0.596, 0.721, 8.297], [7.293, 5.252, 13.238], [1.132, 5.998, 13.481], [3.448, 6.298, 5.436], [4.139, 8.991, 5.146], [6.684, 9.029, 11.128], [2.031, 10.465, 11.199], [7.205, 2.319, 10.121], [2.056, 1.378, 8.615], [2.226, 6.972, 11.223], [9.321, 8.265, 9.647], [0.732, 9.679, 10.709], [6.487, 6.712, 9.925], [5.1, 3.645, 10.789], [9.979, 4.402, 10.17], [5.71, 4.722, 13.125], [1.498, 8.148, 5.016], [10.365, 4.466, 8.604], [3.797, 6.241, 16.799], [6.758, 9.815, 5.386], [2.825, 8.132, 7.227], [6.055, 3.296, 9.518], [8.307, 6.558, 7.897], [2.994, 7.885, 5.619], [3.931, 8.194, 9.587], [2.744, 0.61, 9.858], [4.524, 3.946, 12.335], [8.932, 0.849, 6.436], [9.208, 9.368, 12.228], [9.318, 9.075, 5.118], [3.603, 5.219, 6.697], [0.397, 2.699, 6.689], [4.455, 2.186, 7.084], [5.073, 0.924, 6.247], [4.158, 2.58, 13.113], [0.665, 4.858, 11.16], [5.297, 2.321, 8.483], [10.45, 8.149, 7.226], [1.056, 3.74, 7.797], [4.798, 7.342, 11.9], [9.045, 8.014, 8.055], [8.076, 9.159, 7.477], [1.971, 5.882, 23.686], [1.58, 9.29, 16.14], [8.967, 5.882, 23.683], [8.866, 8.834, 18.318], [0.151, 7.696, 18.052], [3.603, 6.116, 19.728], [5.385, 7.285, 19.868], [7.234, 0.966, 19.643], [8.96, 3.072, 23.742], [1.966, 0.631, 23.692], [0.218, 1.923, 23.32], [0.222, 0.67, 21.737], [8.949, 3.496, 18.281], [8.973, 9.761, 22.223], [8.972, 0.633, 23.694], [0.217, 3.396, 21.934], [3.719, 7.171, 23.319], [5.489, 2.03, 19.933], [8.952, 7.266, 19.803], [5.468, 8.321, 23.746], [7.23, 6.183, 19.594], [5.464, 0.631, 23.679], [1.92, 8.9, 18.226], [7.227, 0.664, 21.736], [1.97, 4.509, 22.215], [8.882, 4.736, 20.029], [1.978, 4.886, 20.057], [5.657, 3.583, 16.26], [5.492, 3.452, 18.368], [4.026, 5.078, 17.943], [8.964, 4.507, 22.217], [7.205, 5.918, 21.736], [0.207, 6.152, 19.518], [3.691, 1.007, 19.551], [1.626, 1.696, 15.155], [5.462, 4.511, 22.219], [1.971, 3.074, 23.743], [10.374, 4.949, 17.898], [1.969, 8.324, 23.744], [1.913, 2.059, 19.467], [0.343, 10.311, 18.135], [4.048, 2.176, 17.9], [7.223, 8.642, 21.934], [9.218, 9.361, 16.386], [5.464, 5.879, 23.697], [9.116, 2.103, 19.744], [3.707, 0.662, 21.731], [10.016, 2.172, 17.065], [5.47, 9.753, 22.215], [5.461, 3.072, 23.743], [2.022, 7.359, 19.619], [3.72, 8.638, 21.926], [5.502, 10.013, 20.132], [3.714, 1.922, 23.312], [0.15, 0.301, 16.092], [3.716, 3.386, 21.918], [5.506, 4.75, 20.037], [7.218, 7.171, 23.32], [0.222, 8.642, 21.924], [0.223, 5.919, 21.732], [7.211, 3.392, 21.924], [0.316, 0.99, 19.734], [0.222, 7.175, 23.314], [1.97, 9.76, 22.217], [3.723, 5.915, 21.735], [5.467, 8.794, 18.564], [3.77, 7.593, 17.754], [1.964, 10.027, 20.057], [7.214, 1.925, 23.315], [8.974, 8.322, 23.746], [7.005, 10.167, 18.082], [7.283, 4.962, 17.864], [7.219, 2.363, 18.095], [9.75, 0.514, 14.26], [7.672, 5.602, 14.82], [2.4, 6.091, 16.079], [3.322, 8.221, 14.441], [7.166, 10.276, 13.884], [1.959, 3.459, 17.117], [4.145, 10.576, 14.28], [2.923, 1.34, 13.918], [6.064, 1.042, 15.853], [6.455, 5.185, 16.081], [10.411, 3.015, 13.385], [5.537, 0.486, 11.951], [3.783, 10.011, 18.149], [8.917, 10.043, 20.006], [7.164, 7.656, 18.068], [10.27, 6.896, 15.56]]}, "run_times": ["melt and quench of 2 cells with the learned potential PET-MAD, 64 runs (161 atoms): 2,061 to 5,702 s each on 4 vCPUs (AMD EPYC, Intel Xeon).", "r²SCAN relaxation, 128 runs (161 atoms): 118 to 1,322 s each on 16 vCPUs (AMD EPYC, Intel Xeon).", "HSE06 single point, 4 runs (161 atoms): 533 to 965 s each on 16 vCPUs (AMD EPYC, Intel Xeon)."]}